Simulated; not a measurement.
{"formula": "NiCo2Se4", "space_group": "C2/m", "property": "surface energy and work function", "of": {"face": "(1 0 0)", "termination": "half a plane of Ni, with 2 Se at 1.43 Å beneath it as cut"}, "method": {"name": "r²SCAN on a slab", "program": "dft", "known_error": "In our r²SCAN tests on four faces of Fe and Ni, work functions were 0.25 to 1.0 eV too low, and Fe's mean surface energy matched measurement; other magnets' are untested."}, "notes": ["Those differ slightly, which adds to the error of any difference between the runs, and can by itself fail a check.", "The slab was started in the crystal's magnetic order, and no other was tried at the face.", "The surface stress is rough: in our test on one face of a metal, it went from 0.8 to 1.9 N/m with the mesh and the thickness.", "The moments are sizes, for each element's outermost atoms, however deep those lie. Each is within a sphere whose radius is about 0.4 of its atom's shortest bond, so a change in that bond at the face changes the value by that alone.", "The cut leaves half of one plane on each side, and a face that ends in a whole plane can have very different values.", "The cut breaks 13.8 Ni–Se (2.47 to 2.50 Å) and 4.6 Ni–Co (2.77 Å) bonds per nm², for the two new faces together.", "The slab is bare and stoichiometric. A learned potential (PET-OMat) chose its cut and starting positions, from which r²SCAN relaxed it. A reconstruction may have been missed, and no other thickness was tried.", "The remaining notes are on the crystal's structure and ground state.", "A real form can lie above another if it is made at high pressure or temperature. DFT can also misrank two forms, as r²SCAN puts rutile above anatase, and hcp Co above bcc.", "Without a U, r²SCAN can turn an insulating sulfide or selenide with moments into a metal, as r²SCAN did GaV₄S₈ in our tests, though most such metals had no gap in HSE06 either.", "r²SCAN can give a metal moments that are too large, or that the real one lacks, and can choose the wrong order."], "caution": "Some of these results are doubtful; see the notes after them.", "structure": {"cell": {"a": 12.304, "b": 3.555, "c": 6.125, "beta": 119.36}, "sites": [["Ni", "2a", 0, 0, 0], ["Co", "4i", 0.2584, 0, 0.2725], ["Se", "4i", 0.1307, 0, 0.4616], ["Se", "4i", 0.364, 0, 0.0274]], "relaxed_in": "r²SCAN", "starting_structure": "a calculated one from the Materials Project", "slab": {"atoms": 28, "thickness_A": 10.7, "surface_cell": {"a": 3.56, "b": 12.25, "gamma": 90.0}}}, "values": {"surface_energy_J_per_m2": 0.61, "work_function_eV": 4.99, "tensile_surface_stress_averaged_over_directions_N_per_m": 0.8, "outer_atoms_move_out_from_slab_middle_A": {"Ni": -0.41}, "moment_within_spheres_of_topmost_atoms_μB": {"Ni": 0.46}, "their_moment_within_spheres_in_the_crystal_μB": {"Ni": 0.93}}, "ground_state": {"method": "r²SCAN", "program": "dft", "energy_above_hull_meV_per_atom": 53, "magnetic_order": "antiferromagnetic"}, "notes_on_the_results": {"notes": ["The final run, on a finer mesh than the relaxation's, leaves forces of up to 0.17 eV/Å, so the moves are rough.", "The remaining notes are on the crystal's structure and ground state.", "The crystal lies 53 meV per atom above another structure of this formula, one built by analogy with a form of NiCo₂S₄, in space group Fd-3m."]}, "run_times": {"this_property": ["The learned potential PET-OMat, first guess at the structure, which DFT may not use (14 atoms): 10 s on 4 vCPUs (AMD EPYC).", "The learned potential PET-OMat, screening and relaxations of candidate slabs, 3 runs (at most 96 atoms): from 34 s (1 face) to 4.3 min (16 faces) on 16 vCPUs, summing to 7.5 min.", "r²SCAN relaxation in a fixed cell, 2 runs (28 atoms, 33 k-points, spin-polarised, cell with vacuum): 90 s (7 steps) and 2.9 min (6 steps) on 16 vCPUs (AMD EPYC).", "r²SCAN single point, 6 runs (spin-polarised): from 78 s (14 atoms, 1,040 k-points) to 2.8 min (28 atoms, 80 k-points, cell with vacuum) on 16 vCPUs (AMD EPYC), summing to 12 min.", "r²SCAN relaxation in a fixed cell (28 atoms, 33 k-points, spin-polarised, cell with vacuum, 14 steps): 33 min on 16 vCPUs (AMD EPYC).", "Together these used 15 vCPU-hours.", "These runs were for 3 cuts of its faces together."]}}